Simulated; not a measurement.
{"title": "A matched pair for the selective deposition of SiO₂: SiH(NMe₂)₃, with aniline as the inhibitor, on Cu(111) and on SiO₂", "precursor": "SiH(NMe₂)₃ [tris(dimethylamino)silane]", "inhibitor": "aniline", "co-reactant": "H₂O [water]", "series": ["Selective deposition: SiH(NMe₂)₃ [tris(dimethylamino)silane], after aniline, on two surfaces. The first is each member in turn, and the second is amorphous SiO₂ with 4.1 OH per nm²", "Selective deposition: each precursor, after aniline, on two surfaces. The first is bare Cu(111), and the second is amorphous SiO₂ with 4.1 OH per nm²"], "method": "Plane-wave PAW DFT, on periodic slabs. Learned potentials quenched any glass and proposed the poses and paths, and r²SCAN+rVV10 refined the lowest, so it gives the structures, bond lengths and charges. The other functionals' energies are single points on those structures, with hybrids only where the slab has a gap. A lower pose or path may exist, and only a few sorts of first reaction were searched. On a layer those were up to three sorts at what is left of the surface, and one attack on the inhibitor.", "known_errors": "Such calculations failed our test of whether they predict a measured selectivity. A kinetic rule, which we fixed beforehand, turned their energies into a call of growth on one surface, on the other, or with no selectivity. It was right for 22 of 50 published cases (44%), where always saying “no selectivity” is right for 25. Of the 25 selective cases it got 6 and had 3 backwards, and it called 9 of the other 25 selective. Where all the functionals agreed it was right for 19 of 38. On 24 further cases it got 11, as does that same guess. This tests the slabs, the energies and that rule together, and says nothing of any one energy's accuracy. The simpler comparisons of rates that are given here weren't tested themselves, and neither they nor the methods' agreement should be read as a forecast of whether or where a film grows. Each surface is one small, ideal patch, which is taken to stay as it is. A rate is that of the most reactive site that was found, however scarce, so a face with few such sites can seem as reactive as one with many. Steps, grain boundaries, dirt, later reactions, the precursor's decomposition in the gas and the growth of nuclei are left out, so a ratio of first steps' rates isn't a film's selectivity. This method's transition states missed our check against measurements: r²SCAN+rVV10 put 18 of 19, mostly of small molecules on silicon and metals, lower against the gas than experiments do, and was off by 0.38 eV on average (76% of their mean size, or 3.7 decades in a rate at 250 °C), and rev-vdW-DF2 by 0.30 eV (59%). A second check judged r²SCAN+rVV10's mean errors by pass marks that we fixed beforehand. Its measurements are mostly of small molecules, and its desorptions mostly of weakly bound ones, near 200 K. The 55 free-energy barriers to desorption from metals were 22% off, mostly too high, which passes, but is no better than guessing one value for all (rev-vdW-DF2 was 30% off, mostly too low, and misses). Without Au and Ag r²SCAN+rVV10's error is 32%, which would miss. The 31 on bare oxides and graphite were 18% off, which passes (rev-vdW-DF2 was 29% off, and misses). The 20 prefactors of desorption were 1.5 decades off, mostly too high, which only just passes, but is no better than guessing one value for all. The 16 free-energy barriers to a first reaction on metals were 26% off, mostly too low, which misses (rev-vdW-DF2 was 26% off, mostly too low, and misses). The 14 free-energy barriers to a layer's decomposition on metals were 51% off, mostly too high, which misses, and is no better than guessing one value for all (rev-vdW-DF2 was 50% off, and misses). The worst was four times too high, in a perfect layer that left its fragments no free site, and 3 more layers gave no value. The 10 chances that a precursor reacts at a collision were 4.2 decades off, too high in 8, which misses, and is no better than guessing one value for all (rev-vdW-DF2 was 4.0 decades off, too high in 8, and misses). About half of those references are our estimates from the dose that saturates a face, whereas the calculation is for its best site. The 12 chances that H₂ or CH₄ reacts at a collision with a metal were 1.6 decades off, too high in 12, which passes (rev-vdW-DF2 was 1.0 decades off, too high in 10, and passes). The 43 full layers' densities were 27% off, which misses. On metals the outcome was right for 42 of 43 molecules that react on heating, and 18 of 27 that leave whole, which misses. Another 5 of its slowest cases hadn't ended. No rate was checked for a precursor of Mo, Ru or Hf, on a native oxide, or for any precursor on a layer. The SiO₂ slab isn't in its lowest form. The values here count from the slab as it was prepared, unless they say otherwise.", "definitions": "Energies are electronic ones, in eV, with no zero-point term. A binding energy, a top and a reaction energy count from the surface and the molecule apart, and are negative where they lie lower. A reaction's top is its highest saddle, or what stands in for one, and its products may lie higher still. Its barrier is that top above the whole molecule's bound state, as it's given. No barrier was searched between that state and the gas or a path's start, so the desorption barrier is taken as the binding's size. A reaction's values are those of the site where its path was followed, and its product may lie lower at another. A table of the fastest reaction's rates takes each method's own fastest at each temperature. But on a layer each reaction's way in from the gas was followed too, and gives the top where it's the harder step. A layer's loss counts from the intact layer, with any co-reactant apart. It's that of one of the better-held molecules, so a weaker one may go sooner, and the last ones later. A method that has no value for it is given r²SCAN+rVV10's in the fates. Those and the uptakes are a freshly dosed layer's, before any co-reactant. A star marks what is bound to the surface, and ·H a molecule or ligand that has taken up a hydrogen.", "rates": {"about": "Rates are by transition-state theory, from each named method's energies on r²SCAN+rVV10's structures, with a value for each temperature. The spread is the range of the methods' logarithms. rev-vdW-DF2 and optB88-vdW are close kin, so their agreement shows little. Gases are ideal, with their translation, rigid rotation, symmetry number and spin. Calculated vibrations are r²SCAN+rVV10's harmonic ones, of the whole molecule and of the surface's light atoms that it engages. A small imaginary one counts as real, and any under 50 cm⁻¹ is raised to that. Estimated vibrations come from a rule of ours, which turns a gas's rigid motions into soft vibrations and is fitted to calculated ones, so their prefactors are only typical ones. On 919 calculated states, most of them outside that fit, it misses the free energy's thermal part by 12% on average (about 13-fold in a rate at 280 °C), and by far more with bulky ligands, so it's shifted to match a like calculated state where there is one. For a bulky precursor that is bonded or reacting on an insulator's layer, that shift instead comes from fits of ours to how tightly its structure is held, made on about 4,000 calculated states. With each face left out in turn, they miss those states' thermal part by 5% on average (about threefold in a rate at 250 °C). They're less sure in the most crowded states, and at a top that is no saddle. On a conductor's layer the same fits are used, and are less sure, since they were made on insulators. They're corrected there by half of their mean miss on the clean face, for that precursor or else for others. Every site is taken to cover 0.2 nm², to match the calculated one, to ignore its neighbours and to trap each molecule that strikes it while it's empty. Desorption follows from that by detailed balance. “At once” marks a constant over kT/h, about 10¹³ s⁻¹, where this theory fails and no spread is given. A reaction's rate is how fast an unreacted site is converted for good, if that were its only reaction. A product can fall back until its by-product leaves, or until a further step uses it up, which is assumed to take a second. Only the time that a site spends unreacted is counted, so a rate can exceed that step's. A layer's group that leaves as a molecule counts as lost only once it's in the gas. An H atom that splits off an arriving molecule on a metal is assumed not to return. The rate includes the wait for a molecule, so it can't exceed the collisions, and methods that all reach that limit may still differ on the barrier. Tunnelling, other conformers and a weakly bound molecule's free gliding are left out, so the spread isn't the whole error. These are single steps on an ideal face, and not rates of growth.", "celsius": [150, 250, 350], "pressures_Pa": {"precursor": 10, "inhibitor": 100, "co-reactant": 100}}, "surfaces": {"Cu(111)": {"is": "bare Cu(111)", "work_function_eV": {"r²SCAN+rVV10": 4.93}}, "SiO₂": {"is": "amorphous SiO₂ with 4.1 OH per nm²", "note": "This is one patch of 1.5 nm² of one glass, whose sites differ from each other and from other patches'. It has strained small rings, and hollows about 5 Å deep.", "slab's_band_edges_from_the_vacuum_eV": {"r²SCAN+rVV10": {"highest_filled": -8.15, "lowest_empty": -1.93}, "HSE06-D3(BJ)": {"highest_filled": -9.09, "lowest_empty": -1.75}}}}, "precursor_on_the_clean_surfaces": {"Cu(111)": {"cell": "0.88 nm², 64 atoms before the gas, 4×4 k-points and 510 eV", "whole_molecule": {"held_by": "1 bond between its N and the face's Cu", "shortest_distances_Å": {"its N to the face's Cu": 2.28}, "its_most_stretched_bond": "Si–N, by 3%", "bader_charge_of_the_bound_molecule_e": 0.02, "binding_energy_eV": {"r²SCAN+rVV10": -1.15, "rev-vdW-DF2": -0.75, "optB88-vdW": -0.91, "spread": "0.40 eV (35%)"}, "vibrations": "calculated", "desorption": {"log10_prefactor_per_second_at_250_C": 19.0, "log10_rate_constant_per_second": {"r²SCAN+rVV10": [6.1, 8.6, 10.3], "rev-vdW-DF2": [10.9, 12.5, "at once"], "optB88-vdW": [9.1, 11.0, 12.3], "spread": [4.8, 3.9, null]}}}, "fastest_reaction_by_r²SCAN+rVV10_at_250_C": {"equation": "SiH(NMe₂)₃ → Si(NMe₂)₃* + H*", "doubts": ["Some of these results are doubtful; see the notes after them."], "sort": "scission of its Si–H bond", "lengths_at_its_top_Å": {"Si–H, parting": 1.71}, "bader_charge_of_the_gas's_atoms_at_its_end_e": -0.32, "reaction_energy_eV": {"r²SCAN+rVV10": -1.59, "rev-vdW-DF2": -1.0, "optB88-vdW": -1.04, "spread": "0.59 eV (37%)"}, "vibrations": "calculated", "log10_prefactor_per_second_at_250_C": 12.8, "notes_on_the_results": {"doubts": ["By r²SCAN+rVV10 at 250 °C its H could return within a second, so its rate holds only if that H is carried off.", "Its reaction energy is that of a lower form of the product, to which no way was calculated."]}}, "other_reactions": [{"equation": "SiH(NMe₂)₃ → SiH(NMe₂)₂* + NMe₂*", "r²SCAN+rVV10": {"reaction_energy_eV": -0.99}, "notes_on_the_results": {"doubts": ["At 250 °C its product mostly falls back."]}}]}, "SiO₂": {"cell": "1.45 nm², 101 atoms before the gas, 1×1 k-points and 540 eV", "whole_molecule": {"held_by": "2 hydrogen bonds between its N and the face's H", "shortest_distances_Å": {"its N to the face's H": 1.69}, "bader_charge_of_the_bound_molecule_e": 0.16, "binding_energy_eV": {"r²SCAN+rVV10": -1.26, "rev-vdW-DF2": -1.2, "optB88-vdW": -1.51, "HSE06-D3(BJ)": -1.34, "ωB97M-V": -1.24, "spread": "0.31 eV (25%)"}, "vibrations": "calculated", "desorption": {"log10_prefactor_per_second_at_250_C": 19.8, "log10_rate_constant_per_second": {"r²SCAN+rVV10": [6.1, 8.7, 10.5], "rev-vdW-DF2": [6.8, 9.3, 11.0], "optB88-vdW": [3.2, 6.4, 8.5], "HSE06-D3(BJ)": [5.2, 8.0, 9.9], "ωB97M-V": [6.4, 9.0, 10.7], "spread": [3.6, 2.9, 2.5]}}}, "fastest_reaction_by_r²SCAN+rVV10_at_250_C": {"equation": "O–H* + SiH(NMe₂)₃ → O–SiH(NMe₂)₂* + HNMe₂", "sort": "exchange of its NMe₂ with the face's O–H", "lengths_at_its_top_Å": {"O–H, parting": 1.69, "H–N, forming": 1.01, "Si–O, forming": 1.83}, "desorption_barrier_of_the_by_product_eV": {"r²SCAN+rVV10": 0.26, "rev-vdW-DF2": 0.21, "optB88-vdW": 0.32, "HSE06-D3(BJ)": 0.24, "ωB97M-V": 0.27, "spread": "0.11 eV (42%)"}, "vibrations": "calculated", "log10_prefactor_per_second_at_250_C": 12.4}, "other_reactions": [{"equation": "O–H* + SiH(NMe₂)₃ → O–Si(NMe₂)₃* + H₂", "r²SCAN+rVV10": {"the_same_with_the_product_settled_to_a_lower_form_which_the_rates_do_not_use_eV": -1.94}}]}}, "inhibitor_on_the_clean_surfaces": {"Cu(111)": {"cell": "0.88 nm², 64 atoms before the gas, 4×4 k-points and 510 eV", "whole_molecule": {"held_by": "1 bond between its N and the face's Cu", "shortest_distances_Å": {"its N to the face's Cu": 2.21}, "bader_charge_of_the_bound_molecule_e": 0.06, "binding_energy_eV": {"r²SCAN+rVV10": -1.18, "rev-vdW-DF2": -0.86, "optB88-vdW": -0.96, "spread": "0.32 eV (27%)"}, "vibrations": "calculated", "desorption": {"log10_prefactor_per_second_at_250_C": 17.2, "log10_rate_constant_per_second": {"r²SCAN+rVV10": [4.3, 6.8, 8.4], "rev-vdW-DF2": [8.1, 9.8, 11.0], "optB88-vdW": [6.9, 8.9, 10.2], "spread": [3.8, 3.0, 2.6]}}}, "fastest_reaction_by_r²SCAN+rVV10_at_250_C": {"equation": "aniline → NHPh* + H*, by N–H scission", "doubts": ["Some of these results are doubtful; see the notes after them."], "sort": "scission of its N–H bond", "lengths_at_its_top_Å": {"N–H, parting": 1.62}, "bader_charge_of_the_gas's_atoms_at_its_end_e": -0.78, "reaction_energy_eV": {"r²SCAN+rVV10": -0.78, "rev-vdW-DF2": -0.26, "optB88-vdW": -0.29, "spread": "0.52 eV (67%)"}, "vibrations": "calculated", "log10_prefactor_per_second_at_250_C": 12.5, "notes_on_the_results": {"doubts": ["By r²SCAN+rVV10 at 250 °C its H could return within a second, so its rate holds only if that H is carried off.", "Its reaction energy is that of a lower form of the product, to which no way was calculated."]}}, "other_reactions": [{"equation": "aniline → C₆H₆N* + H*, by C–H scission", "r²SCAN+rVV10": {"reaction_energy_eV": -0.48}}]}, "SiO₂": {"cell": "1.45 nm², 101 atoms before the gas, 1×1 k-points and 540 eV", "whole_molecule": {"held_by": "1 hydrogen bond between its N and the face's H", "shortest_distances_Å": {"its N to the face's H": 1.73}, "bader_charge_of_the_bound_molecule_e": 0.11, "binding_energy_eV": {"r²SCAN+rVV10": -1.13, "rev-vdW-DF2": -1.03, "optB88-vdW": -1.3, "HSE06-D3(BJ)": -1.16, "ωB97M-V": -1.17, "spread": "0.27 eV (24%)"}, "vibrations": "calculated", "desorption": {"log10_prefactor_per_second_at_250_C": 17.4, "log10_rate_constant_per_second": {"r²SCAN+rVV10": [5.1, 7.5, 9.0], "rev-vdW-DF2": [6.3, 8.5, 9.9], "optB88-vdW": [3.1, 5.8, 7.7], "HSE06-D3(BJ)": [4.7, 7.2, 8.8], "ωB97M-V": [4.7, 7.1, 8.7], "spread": [3.2, 2.7, 2.2]}}}, "fastest_reaction_by_r²SCAN+rVV10_at_250_C": {"equation": "OH* + aniline → NHPh* + H₂O", "doubts": ["Some of these results are doubtful; see the notes after them."], "sort": "condensation of its N–H with the face's O–H group", "lengths_at_its_top_Å": {"N–H, parting": 1.34, "O–H, parting": 1.34, "Si–N, forming": 1.85, "H–O, forming": 1.18}, "desorption_barrier_of_the_by_product_eV": {"r²SCAN+rVV10": 0.5, "rev-vdW-DF2": 0.38, "optB88-vdW": 0.46, "HSE06-D3(BJ)": 0.39, "ωB97M-V": 0.47, "spread": "0.12 eV (24%)"}, "vibrations": "calculated", "log10_prefactor_per_second_at_250_C": 11.8, "notes_on_the_results": {"doubts": ["An approximate top stands in for its transition state, so its rate is rough.", "Its top is a saddle that a separate search of ours found, and wasn't converged again here."]}}, "other_reactions": [{"equation": "aniline → NHPh* + H*, by N–H scission, opening one of the face's Si–O bonds", "r²SCAN+rVV10": {"reaction_energy_eV": -0.46}, "notes_on_the_results": {"doubts": ["At 250 °C its product mostly falls back."]}}]}}, "inhibitor_layers": {"Cu(111)": {"form": "a layer of C₆H₆N from aniline, held by N–Cu bonds (aniline → C₆H₆N* + ½ H₂)", "height_Å": 6.4, "bonds_to_the_face": {"N–Cu": {"for_each_molecule": 2.0, "mean_Å": 2.04}}, "share_of_the_face_hidden_from_above": 1.0, "widest_opening_from_above_Å": 0.1, "widest_opening_with_one_missing_Å": 1.8, "energy_of_adding_the_first_eV": {"r²SCAN+rVV10": -0.46, "rev-vdW-DF2": -0.1, "optB88-vdW": -0.18, "spread": "0.36 eV (78%)"}, "loss_by_H₂O": {"equation": "C₆H₆N* + H₂O → aniline + OH*", "doubts": ["Some of these results are doubtful; see the notes after them."], "reaction_energy_with_the_by_product_in_the_gas_eV": {"r²SCAN+rVV10": 0.24, "rev-vdW-DF2": 0.18, "optB88-vdW": 0.34, "spread": "0.16 eV (67%)"}, "the_same_with_the_product_settled_to_a_lower_form_which_the_rates_do_not_use_eV": {"r²SCAN+rVV10": 0.1, "rev-vdW-DF2": 0.03, "optB88-vdW": 0.17, "spread": "0.14 eV (140%)"}, "vibrations": "calculated", "log10_rate_per_molecule_per_second": {"r²SCAN+rVV10": [0.7, 0.9, 1.0], "rev-vdW-DF2": [-0.9, -0.4, 0.0], "optB88-vdW": [-0.5, 0.0, 0.3], "spread": [1.6, 1.3, 1.0]}, "notes_on_the_results": {"doubts": ["The layer is crowded, in that its weakest molecule gains 0.6 eV less than a lone one in r²SCAN+rVV10. Any one molecule's loss can relieve that, so a fast loss may only thin the layer."]}}, "notes_on_the_results": {"doubts": ["At 200 °C, with the inhibitor at 100 Pa and what it gives off at 0.1 Pa, this layer's free energy is about 1.2 eV a cell above that of the clean face, by r²SCAN+rVV10 and a lone molecule's thermal terms. So it would fill only with more of the inhibitor, or less of that gas."]}}, "SiO₂": {"form": "a layer of C₆H₆N from aniline, held by N–Si bonds, in place of some of the face's OH (aniline + OH* → C₆H₆N* + H₂O)", "molecules_in_the_cell": 5, "molecules_per_nm2": 3.4, "height_Å": 3.9, "bonds_to_the_face": {"N–Si": {"mean_Å": 1.7}}, "hydrogen_bonds": {"the face's O–H to its N": {"for_each_molecule": 0.2, "mean_Å": 1.78}, "its N–H to the face's O": {"for_each_molecule": 0.2, "mean_Å": 2.17}}, "share_of_the_face_hidden_from_above": 0.81, "widest_opening_from_above_Å": 3.2, "widest_opening_with_one_missing_Å": 4.3, "energy_of_adding_the_first_eV": {"r²SCAN+rVV10": 0.11, "rev-vdW-DF2": 0.12, "optB88-vdW": -0.07, "HSE06-D3(BJ)": -0.05, "ωB97M-V": 0.0, "spread": "0.19 eV (173%)"}, "notes_on_the_results": {"doubts": ["By r²SCAN+rVV10 this form wouldn't be taken up in 100 s at 100 Pa and then stay for a second, between 100 and 300 °C, so the layer may not form.", "At 200 °C, with the inhibitor at 100 Pa and what it gives off at 0.1 Pa, this layer's free energy is about 0.4 eV a cell above that of a layer of 1 molecule, by r²SCAN+rVV10 and a lone molecule's thermal terms. So it would fill only with more of the inhibitor, or less of that gas."]}}}, "precursor_on_a_full_layer": {"Cu(111)": {"note": "These take the layer as given, though r²SCAN+rVV10 doesn't show it to stay at 350 °C.", "cell": "1.48 nm², with 212 atoms in the slab and its layer, 2×2 k-points and a cutoff of 510 eV", "not_searched": ["The clean face's reaction SiH(NMe₂)₃ → SiH(NMe₂)₂* + NMe₂* wasn't searched here.", "The products of scission of its Si–H bond didn't keep their bonds as DFT relaxed them."], "whole_molecule": {"held_by": "no bond or hydrogen bond, going by distances", "shortest_distances_Å": {"its H to an inhibitor's H": 2.14}, "height_of_its_Si_above_the_undisturbed_layer's_highest_heavy_atom_Å": 4.0, "bader_charge_of_the_bound_molecule_e": 0.0, "binding_energy_eV": {"r²SCAN+rVV10": -0.44, "rev-vdW-DF2": -0.38, "optB88-vdW": -0.62, "spread": "0.24 eV (55%)"}, "vibrations": "estimated", "desorption": {"log10_rate_constant_per_second": {"r²SCAN+rVV10": ["at once", "at once", "at once"], "rev-vdW-DF2": ["at once", "at once", "at once"], "optB88-vdW": [12.3, "at once", "at once"]}}}}, "SiO₂": "It wasn't calculated, since this layer isn't shown to stay at any of these temperatures, by any of the methods."}, "precursor_on_a_layer_with_one_molecule_missing": {"Cu(111)": "Its search failed, or found no lasting reaction though the full layer's did, so no value is given.", "SiO₂": "It wasn't calculated, since this layer isn't shown to stay at any of these temperatures, by any of the methods."}, "comparison": {"about": "These are calculated steps on ideal slabs, and no forecast of whether or where a film grows, even where the methods agree. A rule that we built on such steps called 22 of 50 published cases of selective deposition rightly (44%), where always saying “no selectivity” gets 25. What follows comes from the same states as the rates above. The precursor's uptake is how often an empty site gains it for at least a second. Where the bound molecule stays that long, every collision is assumed to count, less any that a calculated saddle before that state turns back. Otherwise it's the collisions times the chance of its likeliest reaction that leaves its central atom there. It has a range where a product can fall back or carry that atom off, or where the whole molecule, if it ignored its neighbours, would fill most sites but leaves within a second, as the further step that uses that state up takes a second or no time. Where r²SCAN+rVV10 has a by-product leave within that second, its calculated exit is the further step, and gives no range. By our own criterion the inhibitor stays where a lone molecule takes the layer's form within 100 s at 100 Pa, and then can't return to the gas within a second. A form that loses an H to a metal, or an acidic one to a bare metallic nitride's N or a metal's adsorbed O (whose hop to the metal is assumed), stays instead unless it's over 0.2 eV uphill in free energy, with that H adsorbed or gone as H₂ at 0.1 Pa, and always where we lack the H's energy. The layer is then taken to be complete, unless heat removes one of its molecules, or takes one over the top of a scission on a metal (other than a β hydrogen's), within a second, which may only thin it, and the precursor then has no rate. Nor has it where a form that wouldn't last crosses such a top, or loses one of two fragments other than H, sooner than it returns to the gas. Otherwise, where no form stays the surface is taken to be clean, though a few molecules may still break there, and where only another form does, whose layer wasn't calculated, the precursor has no rate. A layer is full by our own cut-off on what a further molecule gains, and a missing molecule's site is as it was before the inhibitor came. Further bonds, cross-links and reactions of a molecule's leftover ligands are left out, and only a few sorts of loss were searched. A form that has given off a by-product is assumed not to return, though on a hydroxylated oxide it might, by taking a neighbouring OH's proton.", "the_inhibitor's_fate": {"Cu(111)": {"note": "These leave out its decomposition, which has no calculated rate.", "r²SCAN+rVV10": ["stays but may not fill its layer", "stays only if its by-product can't return", "doesn't stay"], "rev-vdW-DF2": ["doesn't stay", "doesn't stay", "doesn't stay"], "optB88-vdW": ["doesn't stay", "doesn't stay", "doesn't stay"]}, "SiO₂": {"r²SCAN+rVV10": ["reacts too slowly to stay", "reacts too slowly to stay", "reacts too slowly to stay"], "rev-vdW-DF2": ["reacts too slowly to stay", "reacts too slowly to stay", "reacts too slowly to stay"], "optB88-vdW": ["reacts too slowly to stay", "reacts too slowly to stay", "reacts too slowly to stay"], "HSE06-D3(BJ)": ["reacts too slowly to stay", "reacts too slowly to stay", "reacts too slowly to stay"], "ωB97M-V": ["reacts too slowly to stay", "reacts too slowly to stay", "reacts too slowly to stay"]}}, "log10_of_the_precursor's_uptake_on_Cu(111)_over_that_on_SiO₂": {"without the inhibitor": {"r²SCAN+rVV10": [1.7, 2.8, 3.5], "rev-vdW-DF2": [2.6, 2.6, 2.4], "optB88-vdW": [0.1, 0.6, 0.8], "spread": [2.5, 2.2, 2.7]}}, "at_250_C": {"the inhibitor": "By r²SCAN+rVV10, on Cu(111) the inhibitor stays only if its by-product can't return, and on SiO₂ it reacts too slowly to stay. On Cu(111) the layer's form lasts only if the H that it loses is carried off. On Cu(111) H₂O removes a better-held molecule of the layer in about 10^-1 s (C₆H₆N* + H₂O → aniline + OH*, +0.2 eV), which may only thin it, as it's crowded. What that leaves can differ from the calculated gap. On Cu(111) the full layer's free energy is about 1.7 eV a cell above that of the clean face, with its by-product at 0.1 Pa, so it may not fill. On Cu(111) no rate is given for the layer's loss by heat. On SiO₂ the inhibitor would react in about 10^4.9 s, so a longer dose or a slightly lower barrier would leave some of it. On SiO₂ the inhibitor's own barrier is rough, as its top is no saddle. By rev-vdW-DF2 and optB88-vdW, on Cu(111) it doesn't stay.", "without the inhibitor": "By r²SCAN+rVV10, on Cu(111) the precursor is taken up by reacting (SiH(NMe₂)₃ → Si(NMe₂)₃* + H*), at about 10^4 s⁻¹. On Cu(111) that holds only if the H that it loses doesn't return. On SiO₂ the precursor is taken up by reacting (O–H* + SiH(NMe₂)₃ → O–SiH(NMe₂)₂* + HNMe₂), at about 10^1 s⁻¹. Its calculated uptake is at least tenfold faster on Cu(111) by r²SCAN+rVV10 and rev-vdW-DF2, but within tenfold on the two by optB88-vdW. It's over 1 s⁻¹ on both by all 3 methods."}}, "run_times": {"about": "Measured hours of all the calculations that this pair draws on, most of which other records share. A card is a GPU.", "programs": ["dft", "dft", "PET-MAD-S 1.6.0", "dft-python", "simple-dftd3 1.7"], "r²SCAN+rVV10": {"core_hours": 1399.28}, "rev-vdW-DF2": {"core_hours": 204.35}, "optB88-vdW": {"core_hours": 191.64}, "HSE06-D3(BJ)": {"core_hours": 2.72, "card_hours": 0.14}, "ωB97M-V": {"core_hours": 6.96, "card_hours": 0.27}, "searches, and other runs": {"core_hours": 611.94, "card_hours": 0.24}}}